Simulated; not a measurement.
{"material": "amorphous Ge₅₀Sn₁₅Sb₅Te₃₀", "nominal_atomic_percent": {"Ge": 50.0, "Sb": 5.0, "Sn": 15.0, "Te": 30.0}, "how_its_cells_were_made": "A learned potential (a NEP) cooled 6 melts of about 100 atoms (starting temperature 1200 K) at 0.7 K/ps, under 0.3 GPa, and another, PET-MAD, annealed them. VASP, in r²SCAN+rVV10 without spin, then relaxed each glass's atoms and volume at 0 K. The melts were cooled under a load, which was chosen to bring six trial glasses near their measured densities. So fast a quench leaves more disorder than a real glass has, and the composition may really crystallise or unmix.", "cell": "Number 3 of 6. One cell's values scatter about the glass's.", "atoms_in_the_cell": {"Ge": 50, "Sb": 4, "Sn": 15, "Te": 30}, "structure": {"method": "A learned potential's quench, last relaxed in r²SCAN+rVV10 by our DFT code.", "cubic_cell_side_angstrom": 14.072, "positions_angstrom": {"Ge": [[2.85, 10.77, 9.36], [4.56, 6.05, 8.24], [2.22, 0.76, 10.23], [10.63, 12.94, 1.32], [10.69, 12.24, 3.72], [12.8, 11.44, 10.88], [11.42, 4.1, 10.5], [10.13, 0.07, 5.2], [13.93, 12.87, 12.52], [11.62, 7.7, 11.73], [3.62, 9.36, 1.87], [12.85, 10.84, 6.98], [0.96, 9.69, 13.36], [13.02, 12.71, 0.78], [3.24, 13.59, 13.89], [12.24, 1.71, 10.4], [12.09, 0.19, 8.42], [1.87, 12.97, 8.49], [1.36, 8.78, 9.65], [5.56, 10.39, 0.81], [2.51, 8.04, 0.08], [2.14, 1.19, 1.19], [0.7, 2.34, 13.64], [4.08, 0.7, 11.86], [5.2, 9.75, 12.49], [2.11, 13.5, 5.98], [13.69, 9.15, 11.37], [9.35, 10.44, 4.9], [10.26, 1.42, 1.0], [5.04, 2.22, 6.18], [9.61, 5.07, 8.8], [2.24, 2.93, 9.1], [4.08, 11.58, 11.29], [10.33, 11.87, 11.15], [9.36, 11.25, 13.85], [12.92, 11.65, 4.65], [0.75, 4.68, 12.95], [14.03, 13.79, 4.79], [4.21, 7.51, 12.45], [2.06, 11.8, 12.73], [0.2, 1.01, 11.63], [13.38, 10.28, 0.98], [5.22, 12.83, 1.0], [13.57, 12.37, 8.73], [3.06, 6.89, 10.21], [10.41, 10.61, 7.26], [1.61, 4.87, 10.59], [3.81, 12.12, 4.69], [6.66, 11.15, 7.92], [0.15, 0.22, 2.33]], "Sb": [[0.15, 8.55, 7.21], [6.38, 13.61, 11.04], [12.32, 1.38, 6.06], [13.98, 9.48, 3.46]], "Sn": [[0.5, 3.6, 7.08], [3.25, 5.26, 3.97], [8.51, 6.8, 13.05], [7.21, 5.55, 6.98], [7.05, 7.15, 3.03], [4.13, 2.56, 2.4], [8.1, 2.01, 11.04], [7.46, 0.42, 6.14], [10.14, 4.38, 4.88], [11.78, 6.86, 6.43], [12.21, 6.4, 2.02], [7.51, 8.34, 9.13], [6.31, 2.82, 0.38], [9.03, 3.68, 13.59], [2.31, 9.94, 5.74]], "Te": [[4.35, 3.26, 12.39], [11.32, 8.44, 3.93], [7.66, 9.6, 11.74], [5.83, 6.17, 0.06], [10.52, 0.46, 11.98], [6.96, 11.64, 5.33], [5.99, 4.32, 4.64], [9.77, 12.88, 8.64], [4.86, 3.31, 8.72], [9.08, 2.44, 8.34], [5.3, 0.04, 3.31], [10.4, 8.74, 9.14], [12.82, 2.37, 1.47], [9.4, 5.4, 2.21], [4.46, 9.48, 7.72], [1.54, 5.87, 1.12], [9.25, 1.93, 3.5], [12.14, 5.08, 12.99], [5.43, 13.56, 8.24], [7.3, 13.99, 14.01], [8.04, 7.9, 5.67], [4.12, 8.2, 4.14], [7.58, 5.62, 10.53], [2.26, 11.56, 2.48], [2.46, 2.03, 5.33], [7.87, 9.83, 1.86], [11.17, 9.02, 0.12], [13.11, 4.96, 4.49], [13.39, 5.52, 9.37], [2.37, 5.89, 6.69]]}}, "density": {"method": "The volume that VASP's r²SCAN+rVV10 gave after the learned potential's quench.", "known_error": "It was about 4% under the measured density in 32 chalcogenide glasses and films.", "g_per_cm3": 5.8}, "thermal_conductivity": {"method": "Calculated by the harmonic theory of Allen and Feldman, in r²SCAN+rVV10 without spin, by our plane-wave PAW DFT code. That relaxed the cell's atoms again at its volume, to 0.003 eV/Å, and found its force constants by perturbation theory, at 300 eV and Γ. They were interpolated to 4×4×4 wavevectors. The long-ranged forces of the Born charges are left out in this cell, where the filled and empty levels at that k-point, which may be a defect's, lie within 0.5 eV, and the levels there are smeared by 0.05 eV. A mode's diffusivity sums its couplings to the others by the heat flux, and we gave that sum's delta function a Gaussian's standard deviation of 0.38 meV, which is four spacings of the lower half of the modes. The modes have Bose–Einstein statistics, and the structure is frozen at every temperature. Anharmonicity, the long free paths of sound waves, any electrons' heat and a film's interfaces are left out.", "known_error": "It usually reads low, and it failed its check on changes. For about 35 chalcogenide glasses and films at room temperature, it gave a median of about 0.75 of the measured value, and 0.6 to 1.15 for eight in ten. Most bulk selenides read about 0.7, as did Ge₂Sb₂Te₅, the best-measured film, while one laboratory's films and two Te-rich glasses mostly read high. It followed the changes among bulk Ge–Ga–Se glasses, but among like tellurides it did worse than assuming none. Other temperatures are unchecked, and many such glasses soften or crystallise below 600 K.", "at_300_k_w_per_m_k": 0.196, "along_x_y_and_z_at_300_k_w_per_m_k": [0.175, 0.194, 0.219], "by_temperature_w_per_m_k": {"100 K": 0.178, "150 K": 0.188, "200 K": 0.193, "250 K": 0.195, "300 K": 0.196, "400 K": 0.197, "500 K": 0.198, "600 K": 0.198}}, "run_times": ["r²SCAN+rVV10 relaxation, perturbation theory and Allen–Feldman sums in our DFT code (99 atoms): 799 s on 16 vCPUs (AMD EPYC)."]}